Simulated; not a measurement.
{"formula": "PdS2", "space_group": "Pbca", "property": "the band gap in LAK, TASK, mTASK or HLE17, semilocal stand-ins for a hybrid", "method": {"name": "a meta-GGA made for gaps, starting from the crystal as relaxed in r²SCAN+rVV10", "program": "VASP 6.6.1", "settings": {"functional": "LAK"}, "run_in": "LAK", "in_general": "Each meta-GGA is self-consistent on the ground state's structure and magnetic order, without spin–orbit coupling. In our tests against measured gaps, mean errors for s–p semiconductors and wide-gap insulators were: TASK +0.1 and −0.5 eV, mTASK +0.4 and +0.5, LAK −0.2 and −2.4, HLE17 −0.3 and −1.7, and r²SCAN −0.6 and −2.5. All were low for oxides with empty d shells, and TASK averaged −0.7 in oxides and fluorides. VASP gives the levels, and our own scripts find the band edges. Any check in GPAW calls Libxc through a wrapper of our own for LAK and HLE17, and makes some of its PAW files afresh."}, "structure": {"cell": {"a": 5.479, "b": 5.562, "c": 7.512}, "sites": [["Pd", "4a", 0, 0, 0], ["S", "8c", 0.1049, 0.1104, 0.4175]], "relaxed_in": "r²SCAN+rVV10", "starting_structure": "a measured one from the Crystallography Open Database"}, "values": {"band_gap_in_LAK_in_eV": 0.23, "excess_of_the_least_direct_gap_over_the_band_gap_in_LAK_in_eV": 0.86}, "notes_on_the_results": {"notes": ["Band gap in LAK, by VASP, on the structure that r²SCAN+rVV10 gave: 0.23 eV, indirect, from Γ to a point near k = (0.4, 0.46, 0). The least direct gap is 1.09 eV, at a point near k = (0.26, 0, 0). Here k is in the reciprocal axes of the conventional cell.", "Band gap in r²SCAN+rVV10 itself, by our DFT code in the ground state: 0.07 eV, indirect, from Γ to a point near k = (0.4, 0.46, 0)."]}, "run_times": {"this_calculation": ["VASP, LAK ground state and band-edge search (12 atoms, 90 k-points): 8.7 min on 16 vCPUs (AMD EPYC)."]}}